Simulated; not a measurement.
{"formula": "InGaSn3", "space_group": "P2_1/m", "property": "optical response and colour of a metal", "method": {"name": "r²SCAN", "program": "dft", "known_error": "In our tests on 21 metals, its reflectance near 633 nm missed the measured one by 4 percentage points in the median, but by 19 to 28 in copper, TiN and AuAl₂, and in an earlier test by 38 in VN."}, "notes": ["The spectrum is that of independent particles, without local fields or spin–orbit coupling. The free electrons' damping isn't calculated, but taken as 0.1 eV. The transitions between bands are smeared by 0.1 eV, and their lifetimes, which would smooth peaks and dips, are left out.", "A reflectance is a flat surface's at normal incidence, and the colour is that of its mirror reflection in daylight. They and ε are means over polarisations. The film is free-standing and has that mean ε, and the sunlight is AM1.5G. The sphere is far smaller than the wavelength, and a value for a range is a mean over photon energy.", "The lowest plasmon is taken as the first energy at which ε₁ rises through zero with an ε₂ under 2, or under 5 if that zero is sharp. The strongest peak of energy loss can lie far higher. Over 8 eV ε₁ often grazes zero, so the plasmon can be many eV wide, and another zero could have counted. Its energy hasn't been tested against measurement.", "The remaining notes are on the crystal's structure and ground state.", "r²SCAN puts grey tin, the reference for Sn, about 0.1 eV per atom too far below white tin, the metal (against the real difference in Mehl et al., arXiv:2010.07168). So a metal's formation energy can be about 0.1 eV too high for each Sn atom, as our fit to measured intermetallics also finds, with a wide scatter. That changes its energy above the hull only where elemental Sn is a competing phase."], "caution": "The crystal's structure or ground state is in some doubt; see the notes after the results.", "structure": {"cell": {"a": 6.686, "b": 4.199, "c": 9.621, "beta": 96.64}, "sites": [["In", "2e", 0.0963, 0.25, 0.3729], ["Ga", "2e", 0.3426, 0.25, 0.0918], ["Sn", "2e", 0.3884, 0.25, 0.7983], ["Sn", "2e", 0.6427, 0.25, 0.436], ["Sn", "2e", 0.9555, 0.25, 0.8757]], "relaxed_in": "r²SCAN", "starting_structure": "a calculated one from the Alexandria database"}, "values": {"unscreened_plasma_energy_of_free_electrons_eV": 5.94, "least_unscreened_plasma_energy_over_polarisations_eV": 5.26, "polarisation_of_plasmon_and_onset": "in the direction in which the crystal conducts best", "lowest_plasmon_eV": 12.87, "interband_onset_eV": null, "reflectance_percent": {"450 nm": 79, "550 nm": 80, "633 nm": 80, "650 nm": 80}, "permittivity_at_633_nm": {"ε1": -29, "ε2": 26}, "interband_ε2": {"0.5 eV": 171, "0.75 eV": 124, "1 eV": 85, "1.25 eV": 56, "1.5 eV": 43, "2 eV": 25, "3 eV": 10, "5 eV": 2.6}, "plasmonic_quality_−ε1/ε2_at_633_nm": 1.1, "colour_CIELAB": {"L*": 92, "a*": 0, "b*": 0, "C*": 0}, "sunlight_absorbed_by_an_opaque_piece_percent": 18, "daylight_through_a_10_nm_film_percent": 13, "width_of_hyperbolic_range_eV": 0.0, "absorption_of_a_small_sphere_in_water_um2_per_um3": {"400 to 700 nm": 7.1, "700 to 1350 nm": 1.7}, "mean_interband_ε2_from_800_to_2500_nm": 91}, "ground_state": {"method": "r²SCAN", "program": "dft", "energy_above_hull_meV_per_atom": 136, "magnetic_order": "none"}, "notes_on_the_results": {"notes": ["The free electrons' plasma energy is 5.94 eV (6.5 along b, 6.0 at 33° from a and 5.3 at 26° from c). The plasmon is given for light polarised in the direction in which the crystal conducts best. With the transitions between bands, the lowest plasmon lies at 12.87 eV, where that polarisation's ε₁ rises through zero and ε₂, with the free electrons' part, is 0.19.", "For light polarised in the direction in which the crystal conducts best, the ε₂ of the transitions between bands is already over 1 at 0.3 eV, the lowest energy that is looked at, so no onset is given. A clear window, in which it stays under 1 just above the plasmon, is looked for only where the plasmon lies under 5 eV.", "At 633 nm, depending on the polarisation, the reflectance runs from 77 to 83%, a contrast of 7 points by the unrounded values.", "The absorption of a small sphere of it in water has no strong, clear peak between 0.5 and 5 eV, but rises to 82 μm² per μm³ by 5 eV. The sphere's plasmon needs ε₁ near −3.5 and a small ε₂.", "The remaining notes are on the crystal's structure and ground state.", "The crystal's relaxation moved far from the starting structure."]}, "run_times": {"this_property": ["r²SCAN single point with independent-particle optics (10 atoms, 240 k-points, 120-point k-mesh for the optics, 145 bands, k·p interpolation between the k-points): 49 s on 16 vCPUs (AMD EPYC)."]}}